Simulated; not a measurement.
{"material": "amorphous SiO₂/largely crystalline HfO₂ with an oxide layer of Mo, at 10.9×10¹⁴ cations/cm²", "family": "thinner and thicker dipole layers between amorphous silica and largely crystalline hafnia", "design": {"dopant": "Mo", "codopant": null, "share": 50, "cations": 12}, "added_cations_1e14_per_cm2": {"Mo": 10.88}, "method": "Learned potentials made this structure. NEP89 quenched the two films, and PET-MAD relaxed them, and then, with every mass set to 25 u, melted the middle of the stack at 5000 K, held it at 3200 K for 4.5 ps, cooled it to 1400 K in 9 ps and then to 100 K, and relaxed it. r²SCAN at 500 eV (PAW, Γ point, dipole correction) then relaxed it for up to 12 steps, towards 0.12 eV/Å. Atoms tagged 0 stayed where the potentials put them, and those tagged 2 moved as one body. The undoped stacks' and crystalline oxides' values were calculated beforehand in the DFT code, with the same PAW files. A threshold shift is the vacuum step of a blank, which is the same stack with a layer of HfO₂, less this stack's. The blank's layer has as many cations as this one. What HSE06 adds to the blank is taken from a blank with eight. No cell was tested for whether bonds still join the silica to the hafnia.", "check_against_measurements": "At this dose the method failed its check. With La, Al and Y, mean shifts from the blank were 0.37 V off, where predicting no shift gives 0.29, though the three came out in the measured order. From the stack with no layer, which wasn't the check's zero, they were 0.20 V off. The measured values were interpolated or scaled from other doses, and the other elements and quantities are unchecked at this one. No measured shift was compared for Mo.", "limits": "There is no silicon channel, gate metal or fixed charge, and the layer was put at the interface by hand. The potentials have no explicit long-range electrostatics. PET-MAD's energies favour large dipoles more than r²SCAN's do, so it probably exaggerates differences between layers. The slab's free faces can set its gap. The melt's height is fixed by an assumed volume for each oxide, which the added thickness mostly repeats.", "note": "This is one small glass. Its step scatters from glass to glass by 0.6 to 1.2 V, depending on the layer, so only the mean of many is a prediction. A state's shares are as the DFT code divides it among the atoms, and another division would give other shares.", "zero_of_the_shifts": "The blank only adds HfO₂ to HfO₂, which should shift nothing, yet its vacuum step lies 0.41 ± 0.05 V from that of the stack with no layer, for an unknown cause. So the zero of these shifts is unsure by about that much, and those from the blank were mostly more negative than the measured ones.", "threshold_shift_of_all_cells_V": {"mean": -0.455, "standard_error": 0.092, "cells": 126, "mean_from_the_stack_with_no_layer": -0.041}, "r2SCAN": {"vacuum_step_hafnia_less_silica_eV": -0.406, "slab_gap_eV": 1.198, "highest_filled_state_shares": {"O": 0.96, "Si": 0.0, "Hf": 0.04, "Mo": 0.0}, "lowest_empty_state_shares": {"O": 0.38, "Si": 0.02, "Hf": 0.0, "Mo": 0.6}, "threshold_shift_V": -1.57, "largest_force_left_eV_per_angstrom": 0.119, "dopants": {"Mo": {"effective_coordination_number": 4.09, "oxygen_bond_angstrom": 1.798, "share_of_its_oxygens_on_Si": 0.12, "share_of_its_oxygens_on_Hf": 0.46}}, "Si_O_Si_bridges": 45, "oxygens_on_one_Si": 6, "O_O_bonds": 0}, "structure_from_the_learned_potentials": {"cell_angstrom": [10.5, 10.5, 33.0], "elements": "O O Si O Si O O O O O Si Si O O O O O O O Si O O Si O O O O O Si O O O O Si O Si O Si O O Si O O O Si O O O Si O Si Si Si Si Si O O O O O O O O O Si Si Si Si O Si O Si Hf O O O Hf Hf O O O O O O Hf Hf O O O O O O O O O O O O O O O Hf Hf O O Hf Hf O O Hf Hf O O O Hf O O Hf Hf Hf O Hf O O O O O Hf O O Hf Hf O Hf O O O O Hf Hf O O Hf Hf O O Mo O O Mo Mo O O O O O O O O O Mo O O O O O O O Mo O O Mo O Mo Mo O O O Mo O O O O Mo O Mo O O O O Mo O", "tags": "000100110111100000111011001101010000010101100100101111111100111110000000112212212121222121111221222222112111122221221122112121122211211112121112111111111111111111111111111111111111111111111111", "positions_angstrom": [[3.497, 2.172, 6.273], [4.709, 10.22, 8.6], [0.591, 2.062, 8.635], [7.42, 2.554, 9.272], [2.102, 1.363, 6.283], [1.678, 7.81, 5.175], [0.771, 2.164, 10.231], [4.29, 4.696, 12.784], [9.574, 1.588, 8.291], [8.713, 0.516, 10.512], [6.836, 3.977, 9.723], [9.362, 5.224, 11.278], [5.433, 3.868, 10.569], [1.025, 2.388, 5.618], [9.637, 4.157, 6.366], [4.038, 8.484, 5.827], [7.383, 0.137, 8.242], [5.687, 0.768, 6.433], [4.816, 8.344, 10.616], [4.081, 4.528, 11.167], [10.204, 6.074, 10.189], [10.448, 8.305, 8.908], [4.711, 1.003, 9.614], [8.025, 4.602, 10.61], [1.365, 6.654, 7.556], [8.922, 6.267, 7.987], [8.114, 7.63, 10.139], [2.332, 7.874, 9.832], [2.509, 8.99, 5.933], [9.127, 8.897, 12.151], [2.26, 10.498, 5.408], [2.632, 3.849, 10.919], [4.19, 7.248, 8.204], [8.236, 1.189, 9.11], [9.948, 6.637, 5.64], [6.011, 10.142, 7.574], [7.526, 5.428, 5.946], [3.861, 7.365, 9.767], [5.747, 3.474, 6.348], [4.776, 9.979, 12.575], [4.978, 2.168, 6.888], [8.757, 6.29, 12.364], [10.442, 4.144, 11.781], [4.911, 2.234, 8.531], [9.001, 5.64, 6.495], [6.662, 7.974, 12.404], [5.216, 6.1, 6.308], [1.629, 1.094, 7.832], [1.211, 3.215, 11.385], [0.963, 3.523, 7.995], [5.136, 8.427, 12.192], [9.395, 7.119, 9.254], [3.545, 0.498, 12.131], [1.04, 1.018, 13.352], [8.138, 7.675, 11.786], [3.987, 5.959, 10.491], [5.95, 1.431, 14.671], [1.508, 2.444, 12.765], [6.573, 4.87, 8.401], [2.074, 9.091, 7.486], [7.499, 0.281, 12.807], [5.885, 1.104, 10.778], [10.079, 0.709, 12.797], [2.165, 10.476, 12.762], [8.898, 10.479, 12.016], [6.244, 4.941, 6.794], [4.938, 7.596, 6.836], [1.471, 7.997, 8.481], [6.199, 8.6, 7.108], [1.042, 6.544, 5.957], [1.518, 5.007, 5.673], [0.704, 3.779, 6.393], [9.875, 9.101, 23.657], [4.329, 10.358, 24.157], [6.325, 6.494, 26.01], [9.825, 3.971, 25.82], [8.09, 6.326, 22.724], [8.075, 5.379, 26.302], [8.071, 9.258, 27.755], [9.706, 7.6, 21.978], [6.325, 3.97, 25.818], [7.874, 5.169, 24.302], [2.825, 6.494, 26.011], [5.732, 2.554, 19.746], [4.574, 5.38, 26.302], [1.073, 0.131, 26.287], [8.078, 6.819, 27.822], [8.118, 0.076, 24.103], [9.824, 1.251, 26.002], [9.763, 2.025, 22.195], [1.595, 6.92, 20.539], [10.125, 4.974, 16.886], [6.519, 5.081, 22.243], [4.572, 9.259, 27.759], [4.575, 6.818, 27.825], [4.712, 5.151, 24.145], [6.322, 9.222, 25.806], [4.573, 4.005, 27.771], [9.825, 6.496, 26.0], [4.572, 1.563, 27.816], [9.825, 9.225, 25.804], [6.325, 7.969, 27.392], [10.175, 3.502, 23.666], [2.581, 9.526, 22.103], [2.825, 9.22, 25.805], [0.841, 6.256, 22.345], [2.956, 1.055, 23.273], [8.215, 2.675, 23.91], [1.072, 1.027, 14.955], [1.073, 5.379, 26.3], [9.825, 7.967, 27.387], [1.075, 4.005, 27.772], [1.074, 1.563, 27.818], [4.202, 2.654, 23.69], [2.825, 7.968, 27.392], [2.824, 1.246, 26.0], [6.018, 6.213, 19.807], [6.253, 3.744, 23.721], [9.824, 2.712, 27.4], [6.324, 2.712, 27.398], [1.595, 4.413, 21.821], [9.413, 8.875, 20.324], [8.073, 4.005, 27.774], [1.036, 5.057, 24.214], [2.823, 3.97, 25.816], [4.771, 7.858, 23.772], [5.547, 10.35, 19.51], [4.573, 0.13, 26.286], [1.07, 6.818, 27.822], [6.324, 1.246, 26.004], [7.614, 2.851, 19.006], [2.897, 4.24, 23.509], [8.074, 1.563, 27.82], [2.815, 8.484, 23.833], [2.845, 6.511, 22.979], [1.554, 2.551, 23.633], [3.693, 0.22, 15.56], [1.073, 9.258, 27.758], [4.894, 6.414, 22.206], [8.074, 0.133, 26.286], [3.037, 8.916, 18.828], [6.87, 1.699, 17.291], [6.409, 9.035, 23.59], [2.824, 2.712, 27.396], [6.904, 2.985, 12.662], [4.009, 4.59, 21.59], [2.491, 7.263, 14.04], [0.879, 7.757, 23.842], [1.216, 10.349, 24.145], [0.304, 3.747, 17.831], [2.526, 8.499, 20.368], [1.648, 2.929, 16.932], [4.253, 1.862, 12.698], [1.875, 8.512, 14.977], [6.475, 2.228, 22.375], [4.122, 7.598, 13.142], [4.198, 1.921, 17.197], [2.954, 5.807, 15.162], [8.521, 9.257, 15.87], [9.503, 2.568, 18.244], [4.016, 4.386, 14.593], [5.478, 4.369, 15.412], [1.73, 0.265, 17.514], [7.843, 1.406, 20.53], [8.77, 7.066, 19.534], [3.45, 5.199, 18.898], [7.183, 4.516, 17.804], [7.294, 7.25, 17.379], [7.48, 5.838, 19.028], [6.62, 7.622, 22.101], [9.665, 5.019, 22.43], [2.761, 4.287, 20.154], [3.379, 0.766, 10.532], [2.381, 1.19, 16.299], [5.51, 1.054, 16.384], [2.837, 2.656, 19.714], [8.172, 7.973, 24.028], [5.869, 9.769, 16.759], [6.132, 1.515, 12.678], [1.311, 6.796, 12.931], [3.994, 1.098, 21.492], [0.722, 9.316, 20.086], [6.525, 10.361, 22.071], [7.534, 8.977, 17.204], [3.205, 2.918, 14.923], [8.146, 1.304, 22.492], [4.087, 7.734, 20.918], [8.363, 9.61, 18.661], [9.181, 10.063, 21.954], [8.144, 4.491, 20.094], [5.609, 1.024, 20.728], [0.865, 4.509, 19.327]]}, "structure_after_r2SCAN": {"cell_angstrom": [10.5, 10.5, 33.0], "elements": "O O Si O Si O O O O O Si Si O O O O O O O Si O O Si O O O O O Si O O O O Si O Si O Si O O Si O O O Si O O O Si O Si Si Si Si Si O O O O O O O O O Si Si Si Si O Si O Si Hf O O O Hf Hf O O O O O O Hf Hf O O O O O O O O O O O O O O O Hf Hf O O Hf Hf O O Hf Hf O O O Hf O O Hf Hf Hf O Hf O O O O O Hf O O Hf Hf O Hf O O O O Hf Hf O O Hf Hf O O Mo O O Mo Mo O O O O O O O O O Mo O O O O O O O Mo O O Mo O Mo Mo O O O Mo O O O O Mo O Mo O O O O Mo O", "tags": "000100110111100000111011001101010000010101100100101111111100111110000000112212212121222121111221222222112111122221221122112121122211211112121112111111111111111111111111111111111111111111111111", "positions_angstrom": [[3.497, 2.172, 6.273], [4.709, 10.22, 8.6], [0.591, 2.062, 8.635], [7.429, 2.558, 9.286], [2.102, 1.363, 6.283], [1.678, 7.81, 5.175], [0.788, 2.148, 10.228], [4.263, 4.64, 12.813], [9.574, 1.588, 8.291], [8.742, 0.491, 10.484], [6.828, 3.977, 9.732], [9.367, 5.208, 11.274], [5.43, 3.87, 10.58], [1.025, 2.388, 5.618], [9.637, 4.157, 6.366], [4.038, 8.484, 5.827], [7.383, 0.137, 8.242], [5.687, 0.768, 6.433], [4.842, 8.322, 10.598], [4.074, 4.519, 11.19], [10.208, 6.054, 10.18], [10.448, 8.305, 8.908], [4.742, 1.003, 9.629], [8.011, 4.619, 10.614], [1.365, 6.654, 7.556], [8.922, 6.267, 7.987], [8.125, 7.614, 10.14], [2.336, 7.867, 9.83], [2.509, 8.99, 5.933], [9.178, 8.879, 12.123], [2.26, 10.498, 5.408], [2.633, 3.836, 10.913], [4.19, 7.248, 8.204], [8.236, 1.189, 9.11], [9.948, 6.637, 5.64], [6.011, 10.142, 7.574], [7.526, 5.428, 5.946], [3.864, 7.35, 9.769], [5.747, 3.474, 6.348], [4.79, 9.952, 12.553], [4.978, 2.168, 6.888], [8.789, 6.282, 12.363], [10.424, 4.102, 11.76], [4.911, 2.234, 8.531], [9.001, 5.64, 6.495], [6.692, 7.966, 12.398], [5.216, 6.1, 6.308], [1.629, 1.094, 7.832], [1.218, 3.198, 11.388], [0.963, 3.523, 7.995], [5.166, 8.412, 12.174], [9.404, 7.111, 9.254], [3.572, 0.489, 12.125], [1.063, 1.0, 13.339], [8.169, 7.666, 11.786], [3.983, 5.954, 10.512], [6.022, 1.304, 14.659], [1.52, 2.442, 12.778], [6.573, 4.87, 8.401], [2.074, 9.091, 7.486], [7.527, 0.238, 12.752], [5.9, 1.088, 10.788], [10.1, 0.709, 12.769], [2.181, 10.475, 12.725], [8.934, 10.46, 11.986], [6.244, 4.941, 6.794], [4.938, 7.596, 6.836], [1.471, 7.997, 8.481], [6.199, 8.6, 7.108], [1.042, 6.544, 5.957], [1.518, 5.007, 5.673], [0.704, 3.779, 6.393], [10.009, 8.679, 23.843], [4.404, 9.915, 24.294], [6.434, 6.042, 26.171], [9.934, 3.519, 25.981], [8.196, 5.915, 22.899], [8.183, 4.927, 26.463], [8.179, 8.806, 27.917], [9.812, 7.213, 22.142], [6.433, 3.518, 25.98], [8.025, 4.702, 24.451], [2.933, 6.042, 26.173], [5.778, 1.991, 19.778], [4.682, 4.928, 26.463], [1.182, -0.32, 26.449], [8.186, 6.367, 27.983], [8.216, -0.36, 24.268], [9.932, 0.799, 26.163], [9.788, 1.695, 22.282], [1.712, 6.496, 20.7], [10.288, 4.543, 16.991], [6.612, 4.669, 22.455], [4.68, 8.807, 27.921], [4.683, 6.366, 27.986], [4.803, 4.692, 24.304], [6.43, 8.77, 25.968], [4.681, 3.553, 27.932], [9.933, 6.045, 26.161], [4.681, 1.111, 27.978], [9.933, 8.773, 25.966], [6.434, 7.517, 27.554], [10.254, 3.098, 23.82], [2.602, 9.11, 22.27], [2.933, 8.768, 25.967], [0.951, 5.857, 22.489], [3.06, 0.609, 23.379], [8.306, 2.188, 24.126], [1.097, 0.942, 14.937], [1.182, 4.927, 26.462], [9.933, 7.515, 27.548], [1.184, 3.554, 27.934], [1.182, 1.111, 27.98], [4.294, 2.2, 23.782], [2.933, 7.516, 27.554], [2.932, 0.794, 26.162], [5.876, 5.633, 20.156], [6.357, 3.305, 23.881], [9.933, 2.261, 27.561], [6.432, 2.26, 27.56], [1.676, 3.999, 21.974], [9.426, 8.502, 20.539], [8.181, 3.553, 27.936], [1.133, 4.616, 24.364], [2.931, 3.518, 25.978], [4.87, 7.424, 23.922], [5.781, 9.757, 19.604], [4.681, -0.322, 26.448], [1.178, 6.366, 27.984], [6.432, 0.794, 26.165], [7.676, 2.419, 19.184], [2.988, 3.795, 23.689], [8.182, 1.111, 27.982], [2.919, 8.045, 24.01], [2.951, 6.075, 23.128], [1.634, 2.108, 23.745], [3.766, 0.089, 15.363], [1.181, 8.806, 27.92], [4.98, 5.992, 22.334], [8.182, -0.319, 26.448], [3.102, 8.655, 19.039], [6.901, 1.437, 17.298], [6.516, 8.589, 23.764], [2.932, 2.26, 27.558], [6.918, 2.957, 12.685], [4.102, 4.134, 21.732], [2.576, 7.1, 14.011], [0.985, 7.308, 24.023], [1.316, 9.9, 24.311], [0.383, 3.32, 17.992], [2.592, 8.123, 20.544], [1.754, 2.449, 17.155], [4.28, 1.835, 12.728], [1.766, 8.36, 14.764], [6.623, 1.829, 22.46], [4.162, 7.558, 13.11], [4.207, 1.537, 17.272], [3.137, 5.789, 15.251], [8.297, 8.51, 16.128], [9.527, 2.178, 18.326], [4.076, 4.285, 14.639], [5.578, 4.179, 15.374], [1.834, -0.32, 17.267], [7.924, 0.923, 20.607], [8.602, 6.639, 19.869], [3.444, 4.638, 19.011], [7.184, 4.158, 18.034], [6.906, 6.926, 17.865], [7.362, 5.392, 19.351], [6.716, 7.212, 22.261], [9.773, 4.623, 22.578], [2.828, 3.799, 20.358], [3.399, 0.786, 10.533], [2.432, 0.864, 16.276], [5.551, 0.809, 16.395], [2.834, 2.14, 20.016], [8.277, 7.538, 24.196], [5.809, 9.545, 16.777], [6.162, 1.476, 12.746], [1.513, 6.411, 12.897], [4.21, 0.516, 21.616], [0.73, 8.83, 20.211], [6.711, 9.932, 22.232], [7.335, 8.576, 17.503], [3.217, 2.873, 15.04], [8.247, 0.889, 22.692], [4.156, 7.381, 21.085], [8.42, 9.153, 18.794], [9.344, 9.709, 22.157], [8.099, 4.004, 20.336], [5.798, 0.477, 20.803], [0.89, 4.061, 19.497]]}, "run_times": ["melt and quench of 2 cells with the learned potential PET-MAD, 64 runs (192 atoms): 2,609 to 7,186 s each on 4 vCPUs (AMD EPYC, Intel Xeon).", "r²SCAN relaxation, 127 runs (192 atoms): 134 to 1,825 s each on 16 vCPUs (AMD EPYC, Intel Xeon).", "HSE06 single point, 4 runs (192 atoms): 673 to 874 s each on 16 vCPUs (AMD EPYC)."]}